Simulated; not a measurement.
{"formula": "YMgB4", "space_group": "Pbam", "property": "relaxed structure and formation energy", "method": {"name": "r²SCAN", "program": "dft", "known_error": "On alloys and other crystals with few anions or none in our tests, it missed measured formation enthalpies by 0.05 eV per atom and volumes by 1.5% on average. Its competing phases and elements may have used any of our builds. Put on one zero, their energies agreed within 0.13 meV per atom in nine of ten, but about one magnetic run in fifty ended in another state."}, "notes": ["A learned potential took the relaxation's first steps, and DFT finished it. No distortion of lower symmetry was looked for, except any that an order of spins or orbitals brings, so the crystal may be unstable against one.", "The hull is built from a list of measured and predicted phases of these elements, in the same method. Most of those were relaxed by a learned potential and then loosely by DFT, which in a few left the potential's cell as it was.", "In our tests the cohesive energies of 22 transition metals missed by 0.4 eV per atom on average, and a compound carries its elements' errors in proportion.", "The states at the Fermi level are averaged over about 0.1 eV.", "A label such as B1 counts that element's sites, in the structure's order.", "The formation energy is relative to hcp Y (ferromagnetic in r²SCAN, unlike the real metal; the moments lower that metal by about 40 meV per Y atom), hcp Mg and α-rhombohedral B.", "Our list of phases has no other structure of this formula, so none was compared."], "values": {"formation_energy_eV_per_atom": -0.466, "energy_above_hull_meV_per_atom": 84, "cohesive_energy_eV_per_atom": 5.57, "band_gap_eV": 0.0, "states_at_fermi_level_per_eV_per_atom": 0.13, "unenhanced_sommerfeld_coefficient_mJ_per_K2_per_mol_of_atoms": 0.3, "density_g_per_cm3": 4.01, "volume_Å3_per_atom": 10.79, "magnetic_order": "none", "dimensions_of_bonding": 3, "is_polar": false, "nearest_neighbours_Å": {"B–B": 1.75, "Mg–B": 2.36, "Y–B": 2.69}, "neighbours": {"Y": "14 B at 2.69 to 2.81 Å and 4 Mg at 3.04 to 3.17 Å", "Mg": "10 B at 2.36 to 2.43 Å, 1 Mg at 2.67 Å and 4 Y at 3.04 to 3.17 Å", "B1": "3 B (1 at 1.76, 1 at 1.79 and 1 at 1.95 Å), 2 Mg at 2.41 Å and 4 Y (2 at 2.75 and 2 at 2.81 Å)", "B2": "3 B (1 at 1.76, 1 at 1.78 and 1 at 1.79 Å), 4 Mg at 2.43 Å and 2 Y at 2.69 Å", "B3": "3 B (1 at 1.75, 1 at 1.78 and 1 at 1.91 Å), 2 Mg at 2.40 Å and 4 Y at 2.79 Å", "B4": "3 B (1 at 1.76, 1 at 1.91 and 1 at 1.95 Å), 2 Mg at 2.36 Å and 4 Y (2 at 2.76 and 2 at 2.81 Å)"}, "shortest_distances_of_other_pairs_Å": {"Y–Y": 3.65}, "lowest_mixture_of_other_formulas": [{"formula": "YB4", "space_group": "P4/mbm", "share_of_atoms": 0.833, "formation_energy_eV_per_atom": -0.66, "structure_is_from": "the Materials Project"}, {"formula": "Mg", "share_of_atoms": 0.167}], "energy_above_that_mixture_meV_per_atom": 84}, "structure": {"cell": {"a": 6.055, "b": 11.705, "c": 3.653}, "sites": [["Y", "4g", 0.1277, 0.1504, 0], ["Mg", "4g", 0.1371, 0.4105, 0], ["B", "4h", 0.0289, 0.6933, 0.5], ["B", "4h", 0.114, 0.547, 0.5], ["B", "4h", 0.1321, 0.9701, 0.5], ["B", "4h", 0.2072, 0.8119, 0.5]], "relaxed_in": "r²SCAN", "before_relaxation": {"source": "a calculated one from the Alexandria database", "space_group": "Pbam", "cell": {"a": 6.056, "b": 11.715, "c": 3.661}, "sites": [["Y", "4g", 0.127, 0.1505, 0], ["Mg", "4g", 0.1369, 0.4103, 0], ["B", "4h", 0.0291, 0.6937, 0.5], ["B", "4h", 0.1144, 0.5471, 0.5], ["B", "4h", 0.1319, 0.9703, 0.5], ["B", "4h", 0.2072, 0.8115, 0.5]]}}, "notes_on_the_results": {"notes": ["No moments survive from a start with parallel spins."]}, "run_times": {"relaxation_and_ground_state": ["The learned potential PET-MAD, first guess at the structure, which DFT may not use (24 atoms): 13 s on 4 vCPUs (AMD EPYC).", "r²SCAN single point, 2 runs (24 atoms): 16 s (150 k-points, light settings) and 23 s (32 k-points, spin-polarised) on 4 vCPUs (Intel Xeon).", "r²SCAN single point, 2 runs (24 atoms): 6 s (324 k-points) and 14 s (150 k-points, spin-polarised, light settings) on 16 vCPUs.", "r²SCAN relaxation (24 atoms, 162 k-points, 5 steps): 11 s on 16 vCPUs (Intel Xeon).", "r²SCAN single point with band energies (24 atoms, 180 k-points, bands at 153 k-points): 9 s on 16 vCPUs (AMD EPYC).", "Together these used 14 vCPU-minutes."]}}